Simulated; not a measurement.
{"formula": "K2TaF8", "space_group": "P-1", "property": "effective masses", "method": {"name": "r²SCAN without spin–orbit coupling or phonons, as the bare bands' conductivity masses, averaged over each edge's carriers at 300 K", "program": "The DFT code and BoltzTraP2 26.3.1"}, "notes": ["A carrier's mass is the harmonic mean over directions.", "The distance to the next band is the least at one k-point, among the states within 0.1 eV of the edge.", "A density-of-states mass is that of one band with both spins which would hold as many carriers.", "The moments are held in their order, which a real crystal may have lost at 300 K. Another order, even of nearly the same energy, can halve or double a heavy mass.", "Values are capped at 50 mₑ. A heavier mass is only rough, and the interpolation's noise can make it far too light.", "Coordinates of k are in the reciprocal axes of the conventional cell.", "The remaining notes are on the crystal's structure and ground state.", "Where the moments lie on non-metals, the gap in r²SCAN can be far narrower than a hybrid functional's.", "r²SCAN can choose the wrong magnetic order, or give one to a crystal that really has none."], "caution": "Some of these results are doubtful; see the notes after them.", "structure": {"cell": {"a": 4.694, "b": 5.44, "c": 8.542, "alpha": 85.89, "beta": 75.65, "gamma": 85.3}, "sites": [["K", "2i", 0.5625, 0.5439, 0.7186], ["Ta", "1a", 0, 0, 0], ["F", "2i", 0.135, 0.154, 0.1586], ["F", "2i", 0.1201, 0.4439, 0.5777], ["F", "2i", 0.2336, 0.7022, 0.0272], ["F", "2i", 0.319, 0.1145, 0.8334]], "relaxed_in": "r²SCAN", "starting_structure": "a calculated one from the Alexandria database"}, "values": {"electron_mass_mₑ": "over 50", "electron_masses_by_direction_mₑ": {"at 6° from a": "over 50", "at 12° from [11−1]": "over 50", "at 26° from [1−1−1]": "over 50"}, "electron_density_of_states_mass_mₑ": 19, "effective_density_of_conduction_states_at_300_K_per_cm3": 2.1e+21, "conduction_bottom_at": "zone-boundary point k = (0.5, 0, 0.5)", "distance_to_the_next_conduction_band_of_its_spin_eV": 2.94, "distance_to_the_conduction_bottom_of_the_other_spin_eV": 2.98, "hole_mass_mₑ": "over 50", "hole_masses_by_direction_mₑ": {"at 12° from c": "over 50", "at 13° from the normal to the ac plane": "over 50", "at 2° from the normal to the bc plane": "over 50"}, "hole_density_of_states_mass_mₑ": 30, "effective_density_of_valence_states_at_300_K_per_cm3": 4.1e+21, "valence_top_at": "zone-boundary point k = (0, 0, 0.5)", "distance_to_the_next_valence_band_of_its_spin_eV": 0.19, "distance_to_the_valence_top_of_the_other_spin_eV": 0.46}, "ground_state": {"method": "r²SCAN", "program": "dft", "energy_above_hull_meV_per_atom": 82, "magnetic_order": "ferromagnetic", "kind_of_order_is_decided_in_this_method": false}, "notes_on_the_results": {"notes": ["Electrons, whose edge lies at the zone-boundary point k = (0.5, 0, 0.5): 66 mₑ at 6° from a, 180 at 12° from [11−1] and 3000 at 26° from [1−1−1], with a harmonic mean of 140. Their density-of-states mass, that of one band with both spins which would hold as many carriers as all their valleys do, is 19.2 mₑ. At the edge's own wavevector, the next band of its spin lies 3.04 eV higher. Among the states within 0.1 eV of the edge, that vertical distance falls to about 2.94 eV. The other spin's edge lies about 2.98 eV higher.", "The valence band comes within 0.02 eV of its top at the zone-boundary point k = (0.5, 0, 0.5) too.", "Holes, whose edge lies at the zone-boundary point k = (0, 0, 0.5): 930 mₑ at 12° from c, 1400 at 13° from the normal to the ac plane and 9900 at 2° from the normal to the bc plane, with a harmonic mean of 1600. Their band comes within 0.02 eV of that edge at the zone-boundary point k = (0.5, 0, 0.5), where the gap counts as direct. Their density-of-states mass, that of one band with both spins which would hold as many carriers as all their valleys do, is 29.7 mₑ. At the edge's own wavevector, the next band of its spin lies 0.32 eV lower. Among the states within 0.1 eV of the edge, that vertical distance falls to about 0.19 eV. The other spin's edge lies about 0.46 eV lower.", "The gap of these bands, 2.43 eV, is well under HSE06's, 4.38, so their edges may be other states than the real ones, or have other shapes.", "The remaining notes are on the crystal's structure and ground state.", "The crystal's relaxation moved far from the starting structure.", "Started from a learned potential's guess instead, DFT relaxes the crystal into another form, with space group P-1 and 15.34 Å³ per atom, which is 11 meV per atom lower, and which the energy above the hull doesn't count.", "The magnetic order is undecided, since the lowest states are too close to rank with confidence."], "on_the_method": {"known_error": "We have no test on magnets or on bands as narrow as its electrons' and holes', whose masses depend strongly on the functional, and whose real carriers often hop as small polarons."}}, "run_times": {"this_property": ["r²SCAN single point with band energies, 5 runs (11 atoms, 192 k-points, spin-polarised): from 9 s (bands at 1 k-point) to 39 s (bands at 40 k-points) on 16 vCPUs, summing to 1.7 min.", "BoltzTraP2, band interpolation and Boltzmann transport (11 atoms, 5 bands, 132 irreducible k-points): 5 s on 4 vCPUs (Intel Xeon).", "Together these used 27 vCPU-minutes."]}}